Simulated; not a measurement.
{"material": "amorphous SiO₂/largely crystalline HfO₂ with an oxide layer of Gd, at 3.6×10¹⁴ cations/cm²", "family": "thinner and thicker dipole layers between amorphous silica and largely crystalline hafnia", "design": {"dopant": "Gd", "codopant": null, "share": 50, "cations": 4}, "added_cations_1e14_per_cm2": {"Gd": 3.63}, "method": "Learned potentials made this structure. NEP89 quenched the two films, and PET-MAD relaxed them, and then, with every mass set to 25 u, melted the middle of the stack at 5000 K, held it at 3200 K for 4.5 ps, cooled it to 1400 K in 9 ps and then to 100 K, and relaxed it. r²SCAN in VASP at 420 eV (PAW, Γ point, dipole correction) then relaxed it for up to 12 steps, towards 0.12 eV/Å. Atoms tagged 0 stayed where the potentials put them, and those tagged 2 moved as one body. A threshold shift is the vacuum step of a blank, which is the same stack with a layer of HfO₂, less this stack's. The learned potential is poor for open 4f shells, so it melted Y in place of Gd, and only the DFT relaxation tells the two apart. There Gd is trivalent, with its 4f electrons held in the core, so their levels are left out of the gap. Our DFT code has no PAW file of Eu, Gd or Yb with 4f in the core, so VASP calculated these cells. The undoped ones are our DFT code's. The blank's layer has as many cations as this one. What HSE06 adds to the blank is taken from a blank with eight. No cell was tested for whether bonds still join the silica to the hafnia.", "check_against_measurements": "At this dose the method failed its check. With La, Al and Y, mean shifts from the blank were 0.165 V off, where predicting no shift gives 0.166, though the three came out in the measured order. From the stack with no layer, which wasn't the check's zero, they were 0.05 V off. The measured values were interpolated or scaled from other doses, and the other elements and quantities are unchecked at this one. Measured with Gd alone, in other stacks: about −0.35 V from a cap of unknown dose, though +0.11 V without the gate's silicon overlayer (Caraveo-Frescas et al., Applied Physics Letters, 2012).", "limits": "There is no silicon channel, gate metal or fixed charge, and the layer was put at the interface by hand. The potentials have no explicit long-range electrostatics. PET-MAD's energies favour large dipoles more than r²SCAN's do, so it probably exaggerates differences between layers. The slab's free faces can set its gap. The melt's height is fixed by an assumed volume for each oxide, which the added thickness mostly repeats.", "note": "This is one small glass. Its step scatters from glass to glass by 0.6 to 1.2 V, depending on the layer, so only the mean of many is a prediction. A state's shares are of its weight inside VASP's PAW spheres, and another division would give other shares.", "zero_of_the_shifts": "The blank only adds HfO₂ to HfO₂, which should shift nothing, yet its vacuum step lies 0.21 ± 0.05 V from that of the stack with no layer, for an unknown cause. So the zero of these shifts is unsure by about that much, and those from the blank were mostly more negative than the measured ones.", "threshold_shift_of_all_cells_V": {"mean": -0.266, "standard_error": 0.08, "cells": 127, "mean_from_the_stack_with_no_layer": -0.051}, "r2SCAN": {"vacuum_step_hafnia_less_silica_eV": -0.683, "slab_gap_eV": 4.557, "highest_filled_state_shares": {"Si": 0.0, "O": 0.95, "Hf": 0.05, "Gd": 0.0}, "lowest_empty_state_shares": {"Si": 0.05, "O": 0.21, "Hf": 0.68, "Gd": 0.05}, "threshold_shift_V": -0.655, "largest_force_left_eV_per_angstrom": 0.27, "dopants": {"Gd": {"effective_coordination_number": 5.69, "oxygen_bond_angstrom": 2.305, "share_of_its_oxygens_on_Si": 0.35, "share_of_its_oxygens_on_Hf": 0.71}}, "Si_O_Si_bridges": 43, "oxygens_on_one_Si": 9, "O_O_bonds": 0}, "structure_from_the_learned_potentials": {"cell_angstrom": [10.5, 10.5, 28.0], "elements": "Si O O O O Si Si O O O Si O Si O O Si Si O Si Si O O O O O O O Si O O Si O O O O O O O Si O Si Si O O Si O Si O O O O Si O O O O Si O O O Si O O Si O O Si O O Si Si Si O O O O Hf O O Hf Hf O O O O O Hf O O O O O Hf O O O Hf O O O O O O Hf O O Hf Hf Hf O O O O O Hf O O Hf Hf Hf O O Hf O O Hf O O O O Hf Hf O O Hf O Hf O Hf Hf O Hf Hf O Gd O Gd Gd O O Gd O O O", "tags": "1111101001001000110101010100110100111100100110101001001000011110010110111121112112111211121211222122111121221212211111122222212121221122221222221111111111", "positions_angstrom": [[7.403, 4.602, 14.089], [6.086, 7.19, 12.072], [1.902, 8.251, 11.219], [6.841, 9.64, 12.351], [0.33, 2.602, 18.929], [1.683, 9.349, 6.053], [9.143, 6.854, 9.813], [3.358, 4.165, 8.649], [4.925, 0.256, 5.811], [8.182, 7.992, 10.538], [9.61, 0.079, 6.238], [5.833, 0.377, 8.278], [3.286, 1.763, 11.498], [0.012, 7.313, 8.93], [5.95, 8.423, 5.482], [5.747, 9.278, 8.548], [7.794, 1.748, 10.022], [2.016, 2.748, 11.6], [7.364, 8.308, 6.326], [5.216, 2.618, 13.906], [2.105, 6.207, 7.897], [9.644, 5.954, 11.09], [8.967, 1.576, 6.06], [8.667, 0.512, 13.386], [4.511, 8.769, 7.602], [5.724, 8.973, 10.108], [7.072, 8.589, 7.909], [4.584, 9.181, 6.008], [8.78, 0.595, 10.614], [2.844, 0.205, 11.859], [1.116, 0.447, 8.358], [4.304, 2.242, 12.623], [8.209, 4.13, 6.75], [3.106, 8.949, 5.33], [7.235, 9.49, 14.96], [3.005, 6.544, 12.769], [5.949, 4.088, 13.41], [6.209, 1.316, 14.018], [8.014, 2.541, 6.982], [8.266, 6.064, 8.65], [7.133, 0.026, 13.703], [0.682, 6.831, 7.525], [0.907, 7.991, 6.447], [0.315, 10.166, 12.238], [6.726, 8.396, 11.27], [1.533, 2.036, 8.344], [9.544, 0.73, 12.061], [8.243, 2.182, 8.554], [1.68, 5.556, 10.53], [2.145, 10.183, 7.365], [6.48, 2.259, 6.574], [1.613, 9.821, 11.267], [10.131, 0.107, 7.795], [10.202, 5.732, 6.869], [4.396, 3.009, 15.235], [7.892, 6.78, 6.156], [8.597, 5.654, 7.1], [3.987, 2.076, 7.384], [8.492, 9.428, 5.918], [6.709, 2.38, 10.868], [0.886, 2.844, 12.745], [3.72, 6.546, 10.019], [10.044, 2.256, 12.036], [5.31, 1.259, 7.015], [0.48, 10.253, 5.359], [3.67, 1.865, 9.932], [3.064, 2.584, 8.582], [1.21, 10.376, 9.835], [2.905, 9.151, 14.719], [2.675, 5.5, 9.216], [2.607, 6.774, 11.234], [9.914, 5.454, 12.621], [3.924, 2.616, 18.184], [5.555, 4.99, 17.122], [1.956, 9.216, 20.856], [7.208, 0.061, 19.026], [7.127, 9.352, 17.289], [7.178, 7.865, 18.753], [8.954, 9.216, 20.854], [5.407, 1.354, 18.58], [1.958, 6.733, 18.519], [3.706, 8.89, 22.669], [3.723, 7.792, 18.671], [10.255, 6.689, 13.642], [0.272, 0.098, 18.938], [1.951, 1.243, 20.654], [0.228, 4.067, 17.498], [0.236, 5.348, 19.06], [3.548, 5.3, 18.761], [5.455, 3.964, 20.854], [0.116, 7.872, 18.784], [8.956, 3.968, 20.858], [5.43, 6.633, 18.435], [3.613, 0.147, 18.944], [3.704, 1.197, 22.609], [0.204, 6.449, 22.619], [3.706, 10.328, 21.138], [0.635, 4.423, 12.985], [7.205, 6.448, 22.614], [1.956, 3.967, 20.853], [9.058, 5.4, 17.045], [9.159, 2.86, 17.122], [5.544, 0.151, 17.003], [3.588, 4.268, 16.731], [0.208, 3.638, 22.668], [8.874, 8.05, 16.852], [5.454, 7.743, 22.244], [0.204, 10.33, 21.139], [7.434, 4.115, 17.247], [7.204, 3.638, 22.67], [1.73, 0.282, 16.733], [0.204, 8.891, 22.668], [8.952, 1.244, 20.658], [7.059, 2.545, 18.451], [1.506, 0.013, 14.748], [1.868, 3.019, 16.918], [1.623, 5.527, 16.81], [8.996, 1.449, 18.544], [8.896, 6.746, 18.577], [8.954, 7.744, 22.245], [8.956, 6.495, 20.66], [3.706, 6.447, 22.616], [5.454, 2.492, 22.244], [5.452, 1.243, 20.658], [0.204, 1.197, 22.611], [2.041, 1.566, 18.434], [7.203, 8.889, 22.669], [3.667, 5.859, 15.334], [5.452, 6.491, 20.661], [1.793, 8.087, 16.923], [8.955, 2.492, 22.244], [1.954, 7.745, 22.248], [7.16, 6.161, 14.527], [7.284, 5.34, 19.007], [0.205, 5.082, 21.145], [5.456, 9.214, 20.852], [3.706, 5.081, 21.143], [7.206, 1.196, 22.615], [0.09, 9.296, 17.34], [7.205, 5.08, 21.143], [1.954, 6.495, 20.664], [1.955, 2.492, 22.24], [7.206, 10.33, 21.141], [3.705, 3.638, 22.668], [1.874, 6.999, 14.902], [8.918, 0.051, 17.116], [8.68, 7.826, 14.724], [3.765, 9.244, 17.02], [0.088, 9.206, 15.122], [1.257, 1.887, 13.992], [5.028, 6.21, 13.643], [8.584, 4.611, 13.011], [5.589, 7.967, 16.845], [7.504, 3.622, 15.317]]}, "structure_after_r2SCAN": {"cell_angstrom": [10.5, 10.5, 28.0], "elements": "Si O O O O Si Si O O O Si O Si O O Si Si O Si Si O O O O O O O Si O O Si O O O O O O O Si O Si Si O O Si O Si O O O O Si O O O O Si O O O Si O O Si O O Si O O Si Si Si O O O O Hf O O Hf Hf O O O O O Hf O O O O O Hf O O O Hf O O O O O O Hf O O Hf Hf Hf O O O O O Hf O O Hf Hf Hf O O Hf O O Hf O O O O Hf Hf O O Hf O Hf O Hf Hf O Hf Hf O Gd O Gd Gd O O Gd O O O", "tags": "1111101001001000110101010100110100111100100110101001001000011110010110111121112112111211121211222122111121221212211111122222212121221122221222221111111111", "positions_angstrom": [[7.322, 4.48, 13.863], [6.362, 7.358, 12.346], [1.95, 8.182, 11.221], [6.85, 9.843, 12.095], [0.2, 2.366, 18.598], [1.683, 9.349, 6.053], [9.152, 6.84, 9.783], [3.358, 4.165, 8.649], [4.925, 0.256, 5.811], [8.248, 7.992, 10.54], [9.61, 0.079, 6.238], [5.833, 0.377, 8.278], [3.284, 1.701, 11.417], [0.012, 7.313, 8.93], [5.95, 8.423, 5.482], [5.747, 9.278, 8.548], [7.81, 1.686, 10.006], [2.005, 2.68, 11.473], [7.364, 8.308, 6.326], [5.199, 2.633, 13.76], [2.105, 6.207, 7.897], [9.637, 5.802, 10.922], [8.967, 1.576, 6.06], [8.708, 0.435, 13.313], [4.511, 8.769, 7.602], [5.715, 8.838, 10.077], [7.072, 8.589, 7.909], [4.584, 9.181, 6.008], [8.782, 0.483, 10.515], [2.847, 0.147, 11.805], [1.116, 0.447, 8.358], [4.302, 2.193, 12.498], [8.209, 4.13, 6.75], [3.106, 8.949, 5.33], [7.083, 9.42, 14.691], [3.181, 6.515, 12.75], [5.797, 4.154, 13.285], [6.219, 1.348, 13.863], [8.014, 2.541, 6.982], [8.266, 6.064, 8.65], [7.109, 0.07, 13.533], [0.682, 6.831, 7.525], [0.907, 7.991, 6.447], [0.328, 10.074, 12.18], [6.787, 8.436, 11.254], [1.533, 2.036, 8.344], [9.547, 0.636, 11.958], [8.243, 2.182, 8.554], [1.738, 5.542, 10.566], [2.145, 10.183, 7.365], [6.48, 2.259, 6.574], [1.641, 9.738, 11.212], [10.131, 0.107, 7.795], [10.202, 5.732, 6.869], [4.332, 2.841, 15.095], [7.892, 6.78, 6.156], [8.597, 5.654, 7.1], [3.987, 2.076, 7.384], [8.492, 9.428, 5.918], [6.78, 2.334, 10.909], [0.871, 2.737, 12.611], [3.762, 6.534, 9.969], [10.049, 2.157, 11.853], [5.31, 1.259, 7.015], [0.48, 10.253, 5.359], [3.693, 1.785, 9.863], [3.064, 2.584, 8.582], [1.212, 10.312, 9.802], [2.836, 8.973, 14.432], [2.675, 5.5, 9.216], [2.729, 6.735, 11.246], [9.856, 5.29, 12.44], [3.805, 2.396, 17.931], [5.474, 4.784, 16.796], [1.844, 8.992, 20.482], [7.106, -0.164, 18.664], [7.033, 9.167, 16.92], [7.018, 7.643, 18.32], [8.843, 8.992, 20.48], [5.302, 1.149, 18.239], [1.825, 6.517, 18.183], [3.595, 8.666, 22.294], [3.653, 7.539, 18.279], [10.201, 6.561, 13.39], [0.147, -0.128, 18.587], [1.84, 1.019, 20.28], [0.105, 3.836, 17.192], [0.127, 5.134, 18.724], [3.432, 5.073, 18.434], [5.344, 3.74, 20.48], [-0.021, 7.649, 18.441], [8.844, 3.744, 20.484], [5.331, 6.405, 18.066], [3.508, -0.067, 18.601], [3.593, 0.973, 22.234], [0.093, 6.225, 22.245], [3.595, 10.105, 20.764], [0.581, 4.302, 12.895], [7.094, 6.224, 22.24], [1.845, 3.744, 20.479], [8.959, 5.154, 16.751], [9.045, 2.63, 16.794], [5.451, -0.068, 16.678], [3.457, 4.05, 16.511], [0.096, 3.414, 22.293], [8.771, 7.845, 16.483], [5.343, 7.519, 21.87], [0.093, 10.107, 20.765], [7.339, 3.894, 16.921], [7.092, 3.414, 22.295], [1.618, 0.083, 16.421], [0.093, 8.667, 22.293], [8.841, 1.02, 20.283], [6.945, 2.322, 18.102], [1.436, -0.18, 14.444], [1.766, 2.812, 16.64], [1.434, 5.319, 16.518], [8.882, 1.224, 18.197], [8.773, 6.534, 18.21], [8.843, 7.52, 21.871], [8.845, 6.271, 20.286], [3.595, 6.224, 22.242], [5.343, 2.268, 21.87], [5.341, 1.019, 20.284], [0.093, 0.974, 22.236], [1.925, 1.349, 18.117], [7.092, 8.665, 22.294], [3.517, 5.672, 15.248], [5.341, 6.267, 20.286], [1.666, 7.894, 16.641], [8.844, 2.268, 21.869], [1.843, 7.521, 21.874], [7.27, 5.975, 14.507], [7.178, 5.131, 18.655], [0.094, 4.859, 20.771], [5.345, 8.99, 20.478], [3.595, 4.857, 20.769], [7.094, 0.973, 22.241], [-0.028, 9.074, 17.005], [7.094, 4.856, 20.768], [1.842, 6.271, 20.289], [1.844, 2.269, 21.866], [7.095, 10.107, 20.767], [3.594, 3.415, 22.294], [1.71, 6.77, 14.657], [8.802, -0.165, 16.765], [8.584, 7.785, 14.291], [3.644, 9.069, 16.692], [0.032, 9.008, 14.822], [1.228, 1.753, 13.828], [5.121, 6.582, 14.098], [8.501, 4.478, 12.775], [5.482, 7.696, 16.299], [7.422, 3.385, 15.003]]}, "run_times": ["melt and quench of 2 cells with the learned potential PET-MAD, 64 runs (154 atoms): 1,945 to 4,539 s each on 4 vCPUs (AMD EPYC, Intel Xeon).", "r²SCAN relaxation in VASP, 128 runs (154 atoms): 628 to 22,147 s each on 16 vCPUs (AMD EPYC, Intel Xeon).", "HSE06 single point in VASP, 4 runs (154 atoms): 990 to 1,889 s each on 16 vCPUs (AMD EPYC)."]}